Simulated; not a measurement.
{"formula": "CoSbS", "space_group": "Pbca", "property": "lattice thermal conductivity", "of": {"temperature_K": 600}, "method": {"name": "the phonons' Boltzmann equation with three-phonon, four-phonon and isotope scattering, and wave-like tunnelling between branches, on forces from r²SCAN", "program": "The DFT code, phono3py 4.13 and FourPhonon 1.3, with our own scripts for the force constants", "known_error": "In our test of r²SCAN near 300 K on 44 crystals that are bonded in three dimensions, it lay typically 13% above single crystals' measured values and 50% above polycrystals', and one in ten was off by a factor of 2."}, "notes": ["The conductivity is a mean over directions, for the perfect lattice as it is at 0 K, whether or not that survives to this temperature.", "The force constants were fitted to the forces in 58 randomly displaced supercells, with Born charges found by perturbation theory with r²SCAN.", "The strongest bonds set the cubic forces' share, which says little of a loosely held atom.", "The carriers' medians are weighted by the heat that each mode carries, and that of the free path needn't be the product of the other two. These medians follow whichever modes still carry the heat, so more scattering can raise them.", "Branches are counted from the lowest at each wavevector.", "The phonons' mesh has 315 wavevectors, and a listed mode's share of the heat is that of all its equivalent wavevectors together. The modes nearest Γ also stand for the longer waves that the mesh misses, so their shares, and those of the lowest frequencies, depend on the mesh.", "Tunnelling between branches is in the conductivity, and is left out of the shares of the heat and of the medians.", "Wavevectors q are in the reciprocal axes of the conventional cell.", "The values leave out spin–orbit coupling."], "caution": "The crystal's structure or ground state is in some doubt; see the notes after the results.", "structure": {"cell": {"a": 5.822, "b": 5.947, "c": 11.643}, "sites": [["Co", "8c", 0.0138, 0.166, 0.1155], ["Sb", "8c", 0.1195, 0.0499, 0.3201], ["S", "8c", 0.1319, 0.6883, 0.5652]], "relaxed_in": "r²SCAN", "starting_structure": "a measured one from the Crystallography Open Database"}, "values": {"conductivity_W_per_m_K": 7.1, "conductivity_by_axis_W_per_m_K": {"a": 7.3, "b": 8.1, "c": 6.0}, "isotopically_pure_conductivity_W_per_m_K": 7.2, "conductivity_in_100_nm_grains_W_per_m_K": 4.6, "conductivity_by_axis_within_one_100_nm_grain_W_per_m_K": {"a": 4.8, "b": 5.4, "c": 3.6}, "frequency_below_which_heat_is_carried_in_100_nm_grains_cm-1": {"50%": 81, "90%": 155}, "percent_of_heat_by_the_lowest_three_branches_in_100_nm_grains": 58, "lattice_thermal_diffusivity_mm2_per_s": 3.0, "isochoric_heat_capacity_MJ_per_m3_K": 2.4, "heat_carriers": {"median_free_path_nm": 50, "median_speed_km_per_s": 3.1, "median_lifetime_ps": 15, "percent_of_heat_capacity_that_carries_half_the_heat": 1.1}, "frequency_below_which_heat_is_carried_cm-1": {"50%": 68, "90%": 134}, "percent_of_heat_by_frequency_cm-1": {"0 to 20": 3, "20 to 40": 14, "40 to 60": 23, "60 to 80": 20, "80 to 100": 18, "100 to 120": 9, "120 to 140": 3, "140 to 160": 4, "160 to 180": 2, "over 180": 4}, "percent_of_heat_by_branch": {"1": 26, "2": 20, "3": 22, "4": 7, "5": 7, "6": 2, "7 to 72": 15}, "modes_that_carry_the_most_heat": [{"branch": 3, "at": "q = (1/9, 1/7, 1/5)", "equivalent_wavevectors": 8, "frequency_cm-1": 66, "speed_km_per_s": 5.3, "lifetime_ps": 18, "percent_of_heat": 2.8}, {"branch": 3, "at": "q = (0, 1/7, 1/5)", "equivalent_wavevectors": 4, "frequency_cm-1": 56, "speed_km_per_s": 5.5, "lifetime_ps": 25, "percent_of_heat": 2.5}, {"branch": 3, "at": "q = (1/9, 0, 0)", "equivalent_wavevectors": 2, "frequency_cm-1": 39, "speed_km_per_s": 6.0, "lifetime_ps": 42, "percent_of_heat": 2.4}, {"branch": 3, "at": "q = (1/9, 0, 1/5)", "equivalent_wavevectors": 4, "frequency_cm-1": 50, "speed_km_per_s": 5.6, "lifetime_ps": 28, "percent_of_heat": 2.4}, {"branch": 1, "at": "q = (0, 0, 1/5)", "equivalent_wavevectors": 2, "frequency_cm-1": 18, "speed_km_per_s": 3.1, "lifetime_ps": 150, "percent_of_heat": 2.0}, {"branch": 3, "at": "q = (1/9, 1/7, 0)", "equivalent_wavevectors": 4, "frequency_cm-1": 59, "speed_km_per_s": 5.5, "lifetime_ps": 20, "percent_of_heat": 1.9}, {"branch": 3, "at": "q = (0, 1/7, 0)", "equivalent_wavevectors": 2, "frequency_cm-1": 49, "speed_km_per_s": 5.9, "lifetime_ps": 21, "percent_of_heat": 1.6}, {"branch": 3, "at": "q = (0, 0, 1/5)", "equivalent_wavevectors": 2, "frequency_cm-1": 35, "speed_km_per_s": 6.0, "lifetime_ps": 31, "percent_of_heat": 1.5}], "heat_capacity_weighted_anharmonic_linewidth_percent_of_frequency": 0.91, "cubic_forces_at_classical_thermal_displacements_percent_of_harmonic": 19, "four_phonon_percent_of_heat_carrying_phonons_scattering": 4, "tunnelling_percent_of_conductivity": 2}, "ground_state": {"method": "r²SCAN", "program": "dft", "energy_above_hull_meV_per_atom": 0, "magnetic_order": "none"}, "notes_on_the_results": {"notes": ["The conductivity would be 4% higher without four-phonon scattering, and unchanged in the relaxation-time approximation.", "Our own correction for the longest sound waves, which phono3py's mesh samples poorly, gives 11% of the conductivity.", "The grains' walls are taken to scatter every phonon. The conductivity in grains includes 0.18 W/(m K) of tunnelling, which was calculated again with the walls' scattering added to the modes' widths. The values by axis within one grain include tunnelling.", "By the fitted force constants, the lowest optical mode at Γ is 75 cm⁻¹, moving the atoms mostly along b, with 74% of its kinetic energy on Sb and 18% on Co; and the lowest mode of the waves that double the cell, at q = (0, 0, 1/2), is 44 cm⁻¹, moving the atoms mostly along b, with 61% of its kinetic energy on Sb, 25% on Co and 14% on S. A mode can be low because its atoms are heavy, so these shares needn't show which atom is held most loosely.", "A separate calculation of its harmonic spectrum, by frozen waves, found no imaginary mode at its own wavevectors.", "The remaining notes are on the crystal's structure and ground state.", "Without spin–orbit coupling, a narrow gap in r²SCAN of a compound of Sb, Te, Hg or Tl can be too wide as well as too narrow."]}, "run_times": {"this_property": ["Drawing of randomly displaced supercells: 3 s on 4 vCPUs (AMD EPYC).", "r²SCAN single point, 62 runs: from 16 s (96 atoms, 4 k-points) to 84 s (120 atoms, 2×2×2 k-mesh) on 16 vCPUs (AMD EPYC), summing to 38 min.", "r²SCAN DFPT permittivity and Born charges with their ground state (24 atoms, 100 k-points, further k-points of its own for the field's response): 2.0 min on 16 vCPUs (AMD EPYC).", "phono3py and FourPhonon, phonon Boltzmann transport with three-phonon scattering and randomly sampled four-phonon processes, after a fit of force constants to given forces (24 atoms, 315 three-phonon q-points): 5.8 min on 16 vCPUs (AMD EPYC).", "Together these used 12 vCPU-hours."]}}